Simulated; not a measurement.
{"formula": "CdMoO2(PO4)", "space_group": "P2_1/c", "property": "Bader charges", "method": {"name": "r²SCAN+U (U = 2.7 eV on Mo), with Bader's analysis of the density", "program": "our DFT code", "known_error": "In our tests on over 100 crystals, our DFT code's and VASP's mean charges of an element differed by 0.01 e in the median, and by about 0.3 e at most, in perchlorates, where our DFT code's match a calculation with all the electrons."}, "notes": ["Sites are numbered by element in the order of the structure's list, and are given only where an element's atoms differ by 0.05 e or more.", "A Bader charge is not an oxidation state: in a salt it's usually smaller, and in an alloy it also counts how the atoms share the space.", "Our own script averages the atoms' charges, and gives any maximum of the density on a bond between two like atoms of a non-metal or metalloid to those atoms.", "The remaining notes are on the crystal's structure and ground state.", "The gap in r²SCAN+U may be too narrow, but a U on Mo or W can also open a gap in a crystal that is really a metal.", "r²SCAN+U can choose the wrong magnetic order, or give one to a crystal that really has none.", "A U can give moments to a compound with one d electron that really has none, as it does the metal SrVO₃, and VO₂, whose ions really pair."], "caution": "The crystal's structure or ground state is in some doubt; see the notes after the results.", "structure": {"cell": {"a": 4.907, "b": 8.565, "c": 11.643, "beta": 108.97}, "sites": [["Cd", "4e", 0.1751, 0.1711, 0.0771], ["Mo", "4e", 0.4929, 0.0921, 0.3877], ["P", "4e", 0.1827, 0.056, 0.7906], ["O", "4e", 0.0894, 0.5167, 0.8123], ["O", "4e", 0.1594, 0.0169, 0.9152], ["O", "4e", 0.2233, 0.717, 0.0621], ["O", "4e", 0.2392, 0.2315, 0.7761], ["O", "4e", 0.3732, 0.1081, 0.5359], ["O", "4e", 0.4447, 0.5378, 0.2771]], "relaxed_in": "r²SCAN+U (U = 2.7 eV on Mo)", "starting_structure": "a calculated one from the Materials Project"}, "values": {"mean_charges_e": {"Cd": 1.46, "Mo": 2.66, "P": 3.89, "O": -1.33}, "charges_of_unlike_sites_e": {"O1": -1.51, "O2": -1.5, "O3": -0.9, "O4": -1.49, "O5": -1.13, "O6": -1.47}, "mean_basin_volumes_Å3": {"Cd": 15.0, "Mo": 9.8, "P": 2.8, "O": 14.7}}, "ground_state": {"method": "r²SCAN+U", "program": "our DFT code", "energy_above_hull_meV_per_atom": 0, "magnetic_order": "antiferromagnetic"}, "notes_on_the_results": {"notes": ["The remaining notes are on the crystal's structure and ground state.", "A U works against bonds between atoms of Mo or W, and favours moments in their place. In this crystal, atoms of Mo or W have moments, and their polyhedra share edges or faces. Not all such neighbours really bond. But if these do, their moments, their couplings and the gap may be false, and a form with shorter bonds may be more stable. An oxide may also seem much more stable than it is: of 36 with such moments, the U lowered the energy above the hull in 28, and by over 100 meV per atom in 11."]}, "run_times": {"this_property": ["Our DFT code, r²SCAN+U single point with Bader charges (36 atoms, 96 k-points, spin-polarised): 2.3 min on 16 vCPUs (AMD EPYC)."]}}